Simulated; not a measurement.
{"formula": "Hg4CdTeSe4", "space_group": "I-4m2", "property": "lattice thermal conductivity", "of": {"temperature_K": 300}, "method": {"name": "the phonons' Boltzmann equation with three-phonon, four-phonon and isotope scattering but none by electrons, and wave-like tunnelling between branches, on forces from r²SCAN+rVV10", "program": "The DFT code, phono3py 4.13 and FourPhonon 1.3, with our own scripts for the force constants", "known_error": "In our tests near 300 K, some in PBEsol, crystals that were too anharmonic for this method or had imaginary modes came out at 0.3 to 4 times the measured value."}, "notes": ["Hg and Cd are ordered here on sites with like surroundings, over which a real sample may mix them at random. The conductivity is the ordered model's. Scattering by disorder is left out, so the disordered alloy's may be several times lower, above all where it mixes unlike masses.", "An element's sites are numbered in the order in which the structure lists them.", "The supercells' electrons are smeared by 0.2 eV, which weakens any anomaly that comes from the Fermi surface.", "Wavevectors q are in the reciprocal axes of the conventional cell.", "The values leave out spin–orbit coupling."], "caution": "Some of these results are doubtful; see the notes after them.", "structure": {"cell": {"a": 4.404, "c": 30.912}, "sites": [["Hg", "4e", 0, 0, 0.1942], ["Hg", "4e", 0, 0, 0.4037], ["Cd", "2a", 0, 0, 0], ["Te", "2c", 0, 0.5, 0.25], ["Se", "4f", 0, 0.5, 0.0476], ["Se", "4f", 0, 0.5, 0.6452]], "relaxed_in": "r²SCAN+rVV10", "starting_structure": "a calculated one, made by putting other elements into a structure from the Materials Project or the Crystallography Open Database and relaxing it with the learned potential PET-OMat"}, "values": {"conductivity_W_per_m_K": null}, "ground_state": {"method": "r²SCAN+rVV10", "program": "dft", "energy_above_hull_meV_per_atom": 23, "magnetic_order": "none"}, "notes_on_the_results": {"notes": ["The conductivity isn't settled, since at 300 K the calculated widths of its phonons are on average 15.9% of their frequencies, counting none as over 100%, and we trust this perturbation theory only up to 8%. Without four-phonon scattering, whose calculated rates are unsure once they are so high, the mean width would be 6.2%. The fitted force constants give no imaginary phonon.", "The solution itself came to 0.32 W/(m K), as a mean over directions. That and the figures below may be far off, and count as no values. In our tests, crystals that were too anharmonic mostly came out at 0.4 to 0.9 times their measured conductivities, but CuI at 4 times. The force constants were fitted to the forces in 128 randomly displaced supercells, without the long-range forces of Born charges, which need a gap.", "By direction, the solution came to 0.37 W/(m K) in the plane of a and b, and 0.23 along c.", "In r²SCAN+rVV10 the crystal has no gap, or one of under 0.1 eV. Heat that electrons carry, which is most of a good metal's, is left out, and so is their scattering of phonons. In our test, InAs, InSb and black phosphorus, whose calculated gaps are under 0.1 eV, came within 13% of their measured conductivities. Cu, TiC and θ-TaN came within 15% of the lattice's part in published calculations that have that scattering, but W was 4 times as high. Al was about 2 to 3.5 times as high as published even without it. TiN, HfN, TaC and NbC, which were checked for their high values, were 4 to 9 times as high as published lattice parts.", "The heat capacity is 1.35 MJ/(m³ K). In displacements as large as classical thermal motion's, the cubic forces are 27% of the harmonic ones. The strongest bonds set that figure, which says little of a loosely held atom. Over all the modes, most of which carry little heat, the phonons' widths are on average 15.9% of their frequencies, and would be 6.2% without four-phonon scattering. Four-phonon collisions make 50% of the scattering of those that carry the heat.", "Half of the heat is carried by phonons below 55 cm⁻¹, and nine tenths below 96, in a spectrum that reaches 189. Half is carried by free paths of over 2.4 nm, in modes that hold 4.0% of the heat capacity. Half is carried by phonons that are faster than 1.2 km/s, and half by those that live longer than 1.8 ps. These medians follow whichever modes still carry the heat, so more scattering can raise them.", "By frequency, in steps of 20 cm⁻¹ from zero, the shares of the heat are 16, 16, 22, 26, 10, 4 and 1%, with 4% above 140. By branch, counted from the lowest at each wavevector, the first 6 carry 3, 4, 5, 2, 3 and 2%, and the other 24 together 81%.", "These are the 8 modes with the largest shares of the heat on this mesh of 1,014 wavevectors, each with its number of equivalent wavevectors, its frequency, speed and lifetime, and their joint share: branch 12 at q = (2/13, 1/13, 2/3), ×16, 56 cm⁻¹, 2.2 km/s, 2.1 ps, 1.4%; branch 3 at q = (1/13, 0, 0), ×4, 9 cm⁻¹, 1.5 km/s, 10 ps, 1.4%; branch 2 at q = (1/13, 0, 1/3), ×8, 8 cm⁻¹, 1.3 km/s, 7.1 ps, 1.2%; branch 11 at q = (2/13, 1/13, 2/3), ×16, 45 cm⁻¹, 2.4 km/s, 1.4 ps, 1.0%; branch 11 at q = (3/13, 1/13, 1/3), ×16, 53 cm⁻¹, 2.1 km/s, 1.8 ps, 1.0%; branch 11 at q = (3/13, 1/13, 2/3), ×16, 56 cm⁻¹, 2.0 km/s, 1.9 ps, 1.0%; branch 9 at q = (1/13, 1/13, 1/3), ×8, 26 cm⁻¹, 2.2 km/s, 2.1 ps, 0.9%; branch 11 at q = (2/13, 1/13, 1/3), ×16, 41 cm⁻¹, 2.2 km/s, 1.3 ps, 0.9%. The modes nearest Γ also stand for the longer waves that the mesh misses, so their shares, and those of the lowest frequencies, depend on the mesh. The four-phonon rates are sampled at random, so the lifetime and share of a mode that is scattered mostly that way can be far off.", "It would be 117% higher without four-phonon scattering, the same with one isotope of each element, and 1% lower by relaxation times, which treat every collision as resisting the flow. The rise without four-phonon scattering is more than those collisions' share suggests, partly since it rests on modes with little other scattering, which are sampled coarsely. Tunnelling between modes gives 41% of it, or 0.13 W/(m K), which is left out of the shares of the heat above. In grains of 100 nm, whose walls scatter every phonon, it is 0.32 W/(m K), or 100% as much. Of the heat in those grains, tunnelling aside, half is carried below 56 cm⁻¹ and nine tenths below 96, and the lowest three branches carry 12%. With the bulk crystal's tunnelling, the conductivity within such a grain is 0.36 W/(m K) along a, 0.36 along b and 0.23 along c. Tunnelling isn't calculated again for the mean values without four-phonon scattering, with one isotope of each element and in grains, but is held at 0.13 W/(m K).", "By the fitted force constants, the lowest optical mode at Γ is 7 cm⁻¹, moving the atoms mostly perpendicular to c, with 81% of its kinetic energy on Hg (77% on Hg1) and 10% on Te; and the lowest mode of the waves that double the cell, at the zone-boundary point q = (0, 0, 1), is 5 cm⁻¹, moving the atoms mostly perpendicular to c, with 78% of its kinetic energy on Hg (77% on Hg1) and 11% on Te. Under 40 cm⁻¹ the fit can be off by tens of cm⁻¹, and can hide a weak instability.", "At 300 K its phonons are strongly damped. Heat then also shifts their frequencies, which is left out, and can change the value by a third or more.", "Its harmonic spectrum, by frozen waves, leaves it unsettled whether any mode is imaginary. The lowest came out at 1i cm⁻¹ at the zone-boundary point q = (0, 0, 1).", "The remaining notes are on the crystal's structure and ground state.", "The ground state's bands, in r²SCAN+rVV10, touch or overlap only slightly, and that functional can close a real gap."]}, "run_times": {"this_property": ["Drawing of randomly displaced supercells: 1 s on 4 vCPUs (Intel Xeon).", "r²SCAN+rVV10 single point, 132 runs: from 21 s (30 atoms, 24 k-points) to 2.7 min (50 atoms, 48 k-points) on 16 vCPUs, summing to 1.8 h.", "phono3py and FourPhonon, phonon Boltzmann transport with three-phonon scattering and randomly sampled four-phonon processes, after a fit of force constants to given forces (10 atoms, 1,014 three-phonon q-points): 3.7 min on 16 vCPUs (AMD EPYC).", "Together these used 30 vCPU-hours."]}}